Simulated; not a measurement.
{"formula": "Mg3HgCl8", "space_group": "R-3m", "property": "refractive index and optical absorption", "method": {"name": "r²SCAN+rVV10 by independent particles, moved to HSE06's gap, without excitons, local fields, phonons or spin–orbit coupling", "program": "dft", "known_error": "In our tests on 54 crystals with direct gaps over 1.2 eV, it missed the refractive index measured below the gap by 3% on average, while Abbe numbers were about a quarter too high, and absorption near the edge was often only half the measured."}, "notes": ["Local fields would lower the index and the absorption most for light polarised perpendicular to its layers. In our tests on four layered semiconductors, that index less the one within the layers was 0.2 to 0.6 too high, so a large birefringence may be half the real one, and a small one many times too small or of the wrong sign. If p, d or f levels of Hg form a band edge, spin–orbit coupling mixes them, which can brighten a weak or forbidden transition, though not one that parity forbids, and can shrink the spread between polarisations.", "The onsets share the error of HSE06's gap. In our tests on 150 semiconductors to which it gave 1 to 4 eV, HSE06 missed the measured gap by 0.3 eV on average, and was up to about 1 eV too narrow in ionic ones.", "The remaining notes are on the crystal's structure and ground state.", "The gap of a halide in r²SCAN+rVV10 is typically 25 to 35% too narrow, by our tests."], "values": {"refractive_index_at_long_wavelengths": 1.79, "electronic_permittivity": 3.19, "refractive_index_at_589_nm": 1.82, "refractive_index_at_589_nm_by_polarisation": {"across c": 1.83, "along c": 1.78}, "birefringence_at_long_wavelengths": 0.046, "birefringence_at_589_nm": 0.051, "abbe_number": 36, "onset_of_direct_absorption_at_1_per_μm_eV": 4.45, "onset_above_band_gap_eV": 0.67, "onset_of_direct_absorption_at_10_per_μm_eV": 5.3, "direct_absorption_at_589_nm_per_μm": 0, "efficiency_of_an_ideal_solar_cell_0.5_μm_thick_by_direct_absorption_percent": 0.0}, "structure": {"cell": {"a": 7.403, "c": 17.526}, "sites": [["Mg", "9d", 0.5, 0, 0.5], ["Hg", "3b", 0, 0, 0.5], ["Cl", "6c", 0, 0, 0.2446], ["Cl", "18h", 0.1576, 0.8424, 0.0867]], "relaxed_in": "r²SCAN+rVV10", "starting_structure": "a calculated one from the Alexandria database"}, "ground_state": {"method": "r²SCAN+rVV10", "program": "dft", "energy_above_hull_meV_per_atom": 22, "magnetic_order": "none"}, "notes_on_the_results": {"notes": ["Every transition is moved up by 0.88 eV, which makes the least direct gap 3.80 eV, as in HSE06. The band gap in HSE06 is 3.78 eV, and without phonons nothing is absorbed between the two.", "The transition across r²SCAN+rVV10's least direct gap, at Γ, is forbidden or nearly so: its Kane energy 2|p|²/m is under 0.01 eV. The first transition at that point whose mean Kane energy is 1 eV or more lies 0.88 eV higher.", "Direct absorption that is under 1 per μm, but can still matter in a thick piece, begins at the least direct gap of 3.80 eV.", "Some polarisation reaches 1 per μm at 4.37 eV, and at 4.57 eV all of them do, a spread of 0.20 eV. By axis, it is first reached at 4.57 eV across c and 4.37 eV along c.", "Up to 11 eV, the mean ε₂, smoothed by 0.1 eV, has peaks of 1.9 at 6.4 eV and 5.3 at 10.0 eV.", "The remaining notes are on the crystal's structure and ground state.", "The crystal's relaxation began in space group C2/m with 12 atoms in the primitive cell, and ended within 0.03 Å of the higher symmetry of space group R-3m."]}, "run_times": {"this_property": ["HSE06 single point with band energies (12 atoms, 36 k-points, bands at 5 k-points): 36 s on 16 vCPUs (Intel Xeon).", "r²SCAN+rVV10 single point with independent-particle optics (12 atoms, 4×4×4 k-mesh, 105 bands, k·p interpolation between the k-points): 84 s on 4 vCPUs (Intel Xeon).", "r²SCAN+rVV10 single point with independent-particle optics (12 atoms, 4×4×4 k-mesh, 1 k-point for the optics, 24 empty bands): 31 s on 4 vCPUs (Intel Xeon).", "Together these used 17 vCPU-minutes."]}}